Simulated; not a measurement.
{"formula": "MoIr3", "space_group": "Pmmn", "property": "optical response and colour of a metal", "method": {"name": "r²SCAN", "program": "dft", "known_error": "In our tests on 21 metals, its reflectance near 633 nm missed the measured one by 4 percentage points in the median, but by 19 to 28 in copper, TiN and AuAl₂, and in an earlier test by 38 in VN."}, "notes": ["The spectrum is that of independent particles, without local fields or spin–orbit coupling. The free electrons' damping isn't calculated, but taken as 0.1 eV. The transitions between bands are smeared by 0.1 eV, and their lifetimes, which would smooth peaks and dips, are left out.", "A reflectance is a flat surface's at normal incidence, and the colour is that of its mirror reflection in daylight. They and ε are means over polarisations. The film is free-standing and has that mean ε, and the sunlight is AM1.5G. The sphere is far smaller than the wavelength, and a value for a range is a mean over photon energy.", "The lowest plasmon is taken as the first energy at which ε₁ rises through zero with an ε₂ under 2, or under 5 if that zero is sharp."], "values": {"unscreened_plasma_energy_of_free_electrons_eV": 4.77, "least_unscreened_plasma_energy_over_polarisations_eV": 4.63, "polarisation_of_plasmon_and_onset": "none, as they are those of the mean ε", "lowest_plasmon_eV": null, "interband_onset_eV": null, "reflectance_percent": {"450 nm": 65, "550 nm": 63, "633 nm": 62, "650 nm": 63}, "permittivity_at_633_nm": {"ε1": 9.1, "ε2": 42}, "interband_ε2": {"0.5 eV": 66, "0.75 eV": 49, "1 eV": 42, "1.25 eV": 56, "1.5 eV": 50, "2 eV": 42, "3 eV": 37, "5 eV": 11}, "colour_CIELAB": {"L*": 83, "a*": 0, "b*": -2, "C*": 2}, "sunlight_absorbed_by_an_opaque_piece_percent": 35, "daylight_through_a_10_nm_film_percent": 9, "width_of_hyperbolic_range_eV": 0.0, "absorption_of_a_small_sphere_in_water_um2_per_um3": {"400 to 700 nm": 6.1, "700 to 1350 nm": 2.6}, "mean_interband_ε2_from_800_to_2500_nm": 51}, "structure": {"origin_choice": 2, "cell": {"a": 4.359, "b": 5.514, "c": 4.799}, "sites": [["Mo", "2a", 0.25, 0.25, 0.1678], ["Ir", "2b", 0.25, 0.75, 0.1658], ["Ir", "4e", 0.25, 0.0045, 0.6697]], "relaxed_in": "r²SCAN", "starting_structure": "a calculated one from the Alexandria database"}, "ground_state": {"method": "r²SCAN", "program": "dft", "energy_above_hull_meV_per_atom": 29, "magnetic_order": "none"}, "notes_on_the_results": {"notes": ["The free electrons' plasma energy is 4.77 eV (4.6 along a, 4.9 along b and 4.8 along c). The mean ε₁ first rises through zero at 0.80 eV, but with an ε₂ of 50 that is too damped to count as a plasmon. The mean ε has no plasmon up to 24 eV.", "Up to 8 eV, the mean ε₂ of the transitions between bands has a local peak of 56 at 1.3 eV. It is already over 1 at 0.3 eV, the lowest energy that is looked at, so no onset is given.", "At 633 nm, depending on the polarisation, it reflects 67% along a, 60% along b and 61% along c, a contrast of 7 points.", "The absorption of a small sphere of it in water has no strong, clear peak between 0.5 and 5 eV, but rises to 35 μm² per μm³ by 5 eV. The sphere's plasmon needs ε₁ near −3.5 and a small ε₂.", "From 2.09 eV to 2.91 eV, ε₁ is negative for one polarisation and positive for another, and that is the widest of several such stretches. But to count as hyperbolic it has to be larger in size than ε₂ in both, and no such range is 0.05 eV wide. Within that stretch it comes nearest at 2.73 eV, where ε is −8.7 + 39i along a, 9.6 + 42i along b and −1.0 + 41i along c.", "The remaining notes are on the crystal's structure and ground state.", "The crystal lies 29 meV per atom above another structure of this formula, a measured one (COD 1523680) in space group P6_3/mmc."]}, "run_times": {"this_property": ["r²SCAN single point with independent-particle optics (8 atoms, 504 k-points, 252-point k-mesh for the optics, 142 bands, k·p interpolation between the k-points): 4.2 min on 4 vCPUs (Intel Xeon)."]}}